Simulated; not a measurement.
{"film": "amorphous InGaZnO₄ (cooled at 270 K/ps)", "defect": "one added H", "series": "Added H atoms in amorphous InGaZnO₄ (cooled at 270 K/ps), from site to site", "method": "Plane-wave PAW DFT in our DFT code, at the one k-point (¼, ¼, ¼) and at the film's own fixed lattice. r²SCAN found the structures, with the middle of a smooth cutoff at 330 eV in the searches and then at 540 eV. HSE06, DD-PBE0 and HISS are single points at those structures, at 510 eV. DD-PBE0 has 1/ε∞ = 0.279 of exact exchange, by the film's calculated ε∞, and HISS is a double range-separated hybrid. An even number of electrons was relaxed without spin, and then tested for a lower magnetic state in r²SCAN, but in the hybrids only at saddles with a narrow gap. \"HSE06, relaxed\" is no single point, but has each structure converged again in HSE06. At each charge DFT relaxed starting structures about the site, and for a full shell that stayed there a learned potential proposed more. The lowest form at the site was taken, which needn't be the lowest in the cell. Where hops were searched, it then settled, step by step, into any lower minimum that it reaches with its electrons kept, either over less than 0.2 eV or, if that minimum is no hop away, by a way no higher than its lowest hop. Values are for the settled form unless they say otherwise. H was searched throughout one sphere, of radius 3.5 Å about an O, so its forms lie at different places. At +1 it's a hydroxyl. At −1 it was searched as H⁻ on metal, and separately as a hydroxyl beside two electrons that metals trap within 4.2 Å of the H, and a level takes the lower of those in each method unless it says otherwise. That second search mostly began by drawing two metals together as the O between them made way. It had no learned potential, hops or settling, so how fast its form arises is unknown, and charge 0 wasn't started from it. A formation energy has the Fermi level at the conduction edge, counts O from ½O₂ and H from ½H₂ at rest, and has Kumagai and Oba's correction for a charge's images. A level (q/q′) is the Fermi level at which those charges tie. Levels are counted from the same method's conduction edge in the perfect cell, with its atoms at rest, so a negative one is in the gap and a positive one in the band. That edge is at Γ, from a 2×2×2 mesh. Electrons that spread over more than a quarter of the atoms are the band's, and give no value. Atoms' shares and charges, lengths and harmonic wavenumbers are r²SCAN's. A free energy adds the ideal gas and three modes for each atom that comes or goes, and no other change in the film's vibrations or edges. To see whether the glass itself had relaxed, each full shell's form was undone, with any missing O put back in the best of up to 25 holes. A form one hop away wasn't, and may include such a gain. It's the end of one of the lowest few hops, and others may end lower. In, Ga and Zn count as bonded to O within 2.65, 2.35 and 2.5 Å, and to H within 2.45, 2.2 and 2.25. A bond to O is broken or made if it passes that by 0.15 Å on both sides. Coordinates are in Å from the O, the vacant site, the H or the middle of two H.", "film's_making": "The film is modelled by 8 cubic, periodic and stoichiometric cells of 168 atoms, with no surface and no hydrogen of their own. A learned potential cooled each from a melt, at 270 K/ps from 1,900 to 700 K, at no pressure. r²SCAN relaxed the cells to zero pressure, though a cube keeps a shear stress of about 1 GPa, and aged them: it put a vacancy (neutral, and +2) or a proton at each O, or a hydride beside each metal atom, relaxed, undid that and relaxed again, and kept any form that was over 0.04 eV lower with no O–O or metal–metal bond. A wider search can still find lower ones. A sputtered or ALD film isn't made so, and its structure may differ.", "known_errors": "At 34 sites r²SCAN's search was repeated with twice the effort and another seed. Of their 60 forms, 49 kept their energy within 0.05 eV. Seven came out lower, by up to 0.4 eV (about 30% of r²SCAN's gap), and four higher, by up to 0.75. Forms in five compositions were relaxed again in cells eight times as large, in r²SCAN at the lower cutoff and with no new search. Some bare vacancies then gave their electrons to the band, and fell by 0.4 to 1.5 eV (30% of r²SCAN's gap or more), so the small cell can hold forms that a film wouldn't. They were all three neutral ones whose filled level lay within 0.3 eV of the conduction edge, three of 13 from there to 0.7, and seven of nine at +1 within 0.6, but none of 13 deeper forms. With electrons kept at the defect, 39 levels moved by 0.05 eV (root mean square; 4% of that gap), and 81 formation energies by 0.06, but 20 others, in which more than five atoms move over 0.5 Å, by 0.18 (15%). At the same structures, 16 r²SCAN levels differed in VASP by 0.04 eV, and 40 formation energies by 0.07 (root mean squares; 3 and 5% of the gap). From each method's conduction edge, 29 levels lay on average 0.57 eV higher in r²SCAN than in the RPA with G₀W₀'s edge, and 0.40 higher in HSE06 (19 and 14% of G₀W₀'s gap). DD-PBE0's and HISS's differed from the RPA's by 2 and 5% of it (root mean squares), though their gaps are 17% wider. Those tests were made before the hydroxyl was searched at −1. With about twice the starts its energy stayed within 0.05 eV at 17 of 24 sites, fell at six, by up to 0.3 eV (about 25% of r²SCAN's gap), and rose at one, by 0.4. A site then also starts from the whole cell's other minima, which lowered about one in eight, by a median of 0.3 eV and up to 1.2. Others may be missed by as much. In cells eight times as large, 20 forms with two electrons trapped beside one H were relaxed again too. Five of the nine whose filled level lay over r²SCAN's conduction edge or within 0.3 eV of it gave them to the band, but none of 11 deeper ones. With their electrons kept, their levels moved by 0.05 eV (root mean square; 3% of r²SCAN's gap). With the hydroxyl, 13 r²SCAN levels differed in VASP by 0.02 eV (2% of the gap), and 11 lay on average 0.57 eV over the RPA's, HSE06's 0.36 over, DD-PBE0's 0.04 under and HISS's 0.06 over (19, 12, 1 and 2% of G₀W₀'s gap). The correction for images puts its whole charge at the H, which by a model of two point charges lowers its level by about 0.02 eV.", "lab_check": "We found no measured thermodynamic level or formation energy of this defect in an amorphous film, so those and their trends with composition are unchecked. r²SCAN and HSE06 make H a shallow donor in crystalline ZnO, In₂O₃ and β-Ga₂O₃, as H or muonium is observed to be, while DD-PBE0 and HISS put its (+1/−1) level 0.3 eV under β-Ga₂O₃'s conduction edge. In dense amorphous InGaZnO₄ each method makes the lowest H⁺ stabler than the lowest H⁻ up to the conduction edge, in all eight cells, and in HSE06 no neutral atom was stable at any of 58 sites, as measured carriers and muons imply. A hydroxyl beside two trapped electrons, which was searched after that check, is stabler than the cell's lowest H⁺ at the edge in one of them in DD-PBE0 and HISS, and in none in r²SCAN or HSE06. With no bar set, H⁻'s filled level there (at the 50 or so sites where it stood out from the valence band) was on average 27% shallower in HSE06 than a measured state that grows with H but may be OH's, and 3 to 6% deeper in HISS and DD-PBE0. Five of hydrogen's harmonic wavenumbers in crystalline ZnO and In₂O₃ were 5.3% from measured ones in r²SCAN (root mean square, with the stretches' anharmonicity taken out), which just misses our bar of 5%. HSE06's gap of amorphous InGaZnO₄ is 21% under measured ones, and DD-PBE0's and HISS's are 8 to 9% over.", "cell": {"atoms": "In24 Ga24 Zn24 O96", "side_Å": 13.06, "film's_density_g/cm³": 5.75}, "site": "cell 1, site 158, an O that was chosen at random, apart from its cell's others", "cell's_gap_eV": {"r²SCAN": 1.52, "HSE06": 2.63, "DD-PBE0": 3.61, "HISS": 3.57, "HSE06, relaxed": 2.67}, "calculated_static_permittivity_in_the_correction": 12.3, "charges": [{"charge": "+1", "starting_structures": "55, of which 17 went to another place or bonding", "hydrogen_is": "a hydroxyl", "hydrogen": [{"nearest_O_Å": 0.977, "next_O_Å": 1.98, "between_those_O_Å": 2.85, "nearest_O's_metals": "Zn at 2.00 Å (4 O), In at 2.16 Å (5 O), In at 2.60 Å (6 O)", "Bader_charge_e": 0.59}], "from_the_chosen_site_Å": 1.19, "film's_change": {"furthest_move": "O by 0.34 Å"}, "atoms_within_3.5_Å_xyz": "H 0.00 0.00 0.00; O 0.34 0.48 0.78; O -1.56 -0.40 -1.16; Zn -0.58 2.22 0.41; In -0.31 -0.83 2.37; O 0.53 -2.33 1.16; O -0.49 2.26 -1.56; Zn 2.14 -1.83 0.26; In -0.42 -1.66 -2.34; Zn -2.89 -1.00 0.23; Ga -1.89 1.13 -2.15; O 1.47 -2.22 -1.59; O 0.93 0.00 -3.11; In 2.56 1.84 0.82; O 3.21 -0.15 0.73; O -2.34 -1.09 2.08; O 0.89 3.01 1.49", "H's_wavenumbers_cm⁻¹": [3517, 996, 731], "formation_energy_eV": {"r²SCAN": -0.68, "HSE06": -0.48, "DD-PBE0": -0.08, "HISS": -0.17, "HSE06, relaxed": -0.46}, "of_which_the_images'_correction_in_r²SCAN_eV": 0.12, "to_add_for_a_free_energy_eV": {"for its H, against 0.05 bar of H₂": {"100 °C": 0.44, "250 °C": 0.56}}}, {"charge": "0", "searched_without": "any start from the hydroxyl beside trapped electrons, which with one electron may be a form too, and the lowest", "starting_structures": "2, of which 1 gave electrons to the conduction band", "hydrogen_is": "H on metal", "hydrogen": [{"nearest_O_Å": 2.299, "its_metals": "Zn at 1.79 Å (4 O), Zn at 1.97 Å (4 O), In at 2.30 Å (5 O)", "Bader_charge_e": -0.22}], "from_the_chosen_site_Å": 2.25, "film's_change": {"furthest_move": "O by 0.58 Å", "move_over_0.5_Å": "1 O", "bonds_made": "1 In–O and 1 Ga–O"}, "formation_energy_eV": {"r²SCAN": 2.03, "HSE06": 2.45, "DD-PBE0": 2.5, "HISS": 2.73, "HSE06, relaxed": 2.39}}, {"charge": "−1", "searched_as": "H⁻ on metal", "starting_structures": "45, of which 10 went to another place or bonding and 5 gave electrons to the conduction band", "hydrogen_is": "H on metal", "hydrogen": [{"nearest_O_Å": 2.427, "its_metals": "Zn at 1.74 Å (4 O), In at 1.98 Å (5 O), Zn at 2.10 Å (4 O)", "Bader_charge_e": -0.46}], "from_the_chosen_site_Å": 2.39, "film's_change": {"furthest_move": "O by 0.84 Å", "move_over_0.5_Å": "1 O", "bonds_broken": "1 Zn–O", "bonds_made": "1 In–O, 1 Ga–O and 1 Zn–O"}, "atoms_within_3.5_Å_xyz": "H 0.00 0.00 0.00; Zn -1.10 -1.11 -0.76; In 1.26 -0.90 1.24; Zn 1.13 1.68 -0.56; O -0.75 -1.81 1.43; O 2.49 0.32 -0.15; O -0.07 -0.64 -2.47; O -0.55 2.52 -0.13; Ga -2.09 1.73 0.31; O -2.74 0.17 -0.48; O -1.79 1.16 2.06; O 1.19 0.90 2.71; O 2.12 -2.45 0.11; Ga -0.22 1.01 -3.22; O 1.17 2.09 -2.53", "H's_wavenumbers_cm⁻¹": [1241, 1076, 767], "highest_filled_Kohn–Sham_level_with_over_8%_on_H,_where_near_or_over_the_valence_edge_eV": {"r²SCAN": -1.03, "HSE06": -1.94, "DD-PBE0": -2.89, "HISS": -2.7, "HSE06, relaxed": -2.01}, "formation_energy_eV": {"r²SCAN": 1.09, "HSE06": 1.02, "DD-PBE0": 0.61, "HISS": 0.78, "HSE06, relaxed": 0.99}, "of_which_the_images'_correction_in_r²SCAN_eV": 0.1, "a_lower_form_one_hop_away": {"hop": "H moves among the metals", "barrier_in_r²SCAN_eV": 1.13, "formation_energy_eV": {"r²SCAN": 0.72, "HSE06": 0.63, "DD-PBE0": 0.2, "HISS": 0.18, "HSE06, relaxed": 0.6}}, "to_add_for_a_free_energy_eV": {"for its H, against 0.05 bar of H₂": {"100 °C": 0.31, "250 °C": 0.43}}}, {"charge": "−1", "searched_as": "a hydroxyl beside two trapped electrons", "starting_structures": "92, of which 48 gave electrons to the conduction band, 19 went to another place or bonding and 4 trapped their charge elsewhere in the film", "hydrogen_is": "a hydroxyl", "hydrogen": [{"nearest_O_Å": 0.967, "next_O_Å": 2.42, "between_those_O_Å": 2.59, "nearest_O's_metals": "Zn at 1.95 Å (4 O), Zn at 2.24 Å (5 O), In at 2.25 Å (6 O)", "Bader_charge_e": 0.53}], "trapped_electrons": {"of_the_highest_filled_level": "In with 4 O has 17% (and gains 0.68 e), Ga with 3 O has 14% (and gains 0.51 e)", "closest_of_those_metals": "In–Ga at 2.64 Å, against 3.18 in the perfect film"}, "from_the_chosen_site_Å": 2.26, "film's_change": {"furthest_move": "O by 1.78 Å", "move_over_0.5_Å": "2 O and 2 Zn", "bonds_broken": "1 In–O, 1 Ga–O and 1 Zn–O", "bonds_made": "2 In–O, 1 Ga–O and 2 Zn–O"}, "atoms_within_3.5_Å_xyz": "H 0.00 0.00 0.00; O -0.56 0.34 0.71; O 1.92 0.93 1.14; Zn -2.09 -0.86 0.92; Zn 0.52 2.30 0.66; In 0.54 -1.00 -2.26; Ga -0.68 1.33 -2.08; In 0.68 -0.30 2.48; O 1.54 -1.86 1.35; O 0.60 2.57 -1.33; Zn 2.87 -0.78 0.43; O 0.08 -2.97 -1.05; O 2.49 -1.56 -1.40; O -1.41 -1.17 2.75; O -2.66 -1.96 -0.54; Ga 0.66 -3.32 0.69", "H's_wavenumbers_cm⁻¹": [3644, 804, 630], "trapped_electrons'_Kohn–Sham_level_eV": {"r²SCAN": -0.89, "HSE06": -1.62, "DD-PBE0": -2.52, "HISS": -2.26, "HSE06, relaxed": -1.65}, "formation_energy_eV": {"r²SCAN": 0.86, "HSE06": 0.74, "DD-PBE0": 0.35, "HISS": 0.59, "HSE06, relaxed": 0.71}, "of_which_the_images'_correction_in_r²SCAN_eV": 0.11, "to_add_for_a_free_energy_eV": {"for its H, against 0.05 bar of H₂": {"100 °C": 0.43}}, "relaxed_at_+1,_in_r²SCAN_at_the_lower_cutoff": {"over_the_form_given_at_+1_eV": 0.46, "film's_furthest_atom_from_its_first_place_Å": 0.53}}], "level_(+1/−1)_from_the_conduction_edge_eV": {"r²SCAN": 0.77, "HSE06": 0.61, "DD-PBE0": 0.21, "HISS": 0.38, "HSE06, relaxed": 0.59}, "that_level_with_each_form_at_−1_eV": {"searched as H⁻ on metal": {"r²SCAN": 0.89, "HSE06": 0.75, "DD-PBE0": 0.34, "HISS": 0.47, "HSE06, relaxed": 0.72}, "searched as a hydroxyl beside two trapped electrons": {"r²SCAN": 0.77, "HSE06": 0.61, "DD-PBE0": 0.21, "HISS": 0.38, "HSE06, relaxed": 0.59}}, "that_level_with_the_lower_forms_one_hop_away_eV": {"r²SCAN": 0.7, "HSE06": 0.56, "DD-PBE0": 0.14, "HISS": 0.17, "HSE06, relaxed": 0.53}, "stable_charge_at_the_conduction_edge,_before_any_hop": {"r²SCAN": "+1", "HSE06": "+1", "DD-PBE0": "+1", "HISS": "+1", "HSE06, relaxed": "+1"}, "those_methods_agree_on_it": true, "note_on_the_runs": "A run of rough relaxations has up to four, with the time of all and the steps of the longest.", "run_times": ["rough r²SCAN relaxations of a search, in our DFT code, 31 runs (168 to 169 atoms): 43 to 521 s each on 8 vCPUs (AMD EPYC, Intel Xeon).", "relaxations with a learned potential, and not DFT, 2 runs (169 atoms): 3 to 5 s each on one shared H100.", "r²SCAN relaxation and single point, in our DFT code, 6 runs (168 to 169 atoms): 199 to 503 s each on 8 vCPUs (AMD EPYC, Intel Xeon).", "single points in HSE06, DD-PBE0, HISS, with the search for lower states, in our DFT code, 4 runs (168 to 169 atoms): 38 to 100 s each on one H200.", "HSE06 relaxation and single point, in our DFT code, 2 runs (169 atoms): 28 s each on one H100.", "r²SCAN force constants by finite differences, in our DFT code, 3 runs (169 atoms): 201 to 404 s each on 8 vCPUs (AMD EPYC).", "HSE06 relaxation and single point, in our DFT code, 3 runs (168 to 169 atoms): 20 to 47 s each on one H200.", "the molecule H₂ in each method, in our DFT code (2 atoms): 52 s on one H200.", "rough r²SCAN relaxations of a search, in our DFT code, 26 runs (168 to 169 atoms): 264 to 2,140 s each on 4 vCPUs (AMD EPYC, Intel Xeon).", "single points in HSE06, DD-PBE0, HISS, with the search for lower states, in our DFT code (169 atoms): 53 s on one H100.", "r²SCAN relaxation and single point, in our DFT code (168 atoms): 14 s on one H100.", "single points in r²SCAN, HSE06, DD-PBE0, HISS, with the search for lower states, in our DFT code (168 atoms): 129 s on one H100.", "single points in HSE06, with the search for lower states, in our DFT code (168 atoms): 36 s on one H200."]}